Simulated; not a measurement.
{"series": "The ions of Ru(Me-amd)ₙ(CO)2, in the gas", "what_changes": "the number of Me-amd ligands, n", "about": "These values are gathered from the members' own records, and the series may have further members that aren't given here. A pair of members is compared in the methods that have both. The methods disagree on it if two put it in opposite orders, each by more than any stated margin, and it's otherwise too close to tell if one is within that margin. Signs are counted likewise. A percentage is null where the mean size is within the margin. Agreement between methods doesn't show that they're right.", "quantities": [{"quantity": "the vertical ionisation energy, in eV", "methods_and_checks": ["Single points in PySCF, in a triple-zeta basis with diffuse functions (quadruple zeta for CCSD(T)), on ωB97X-D3(BJ) structures, with a shared spin–orbit shift and, unless the value is vertical, zero-point energy. A member may never have been made. The check that follows covers only the members that are marked as within it. On 24 measured vertical ionisation energies of transition metals' compounds (d⁰ and d¹⁰ halides and oxides, metallocenes and two carbonyls), ωB97M-V is off by a mean of 0.22 eV (2.3%), which passes the limit of 5% that was set beforehand, as do its trends."], "members": [{"member": "Ru(CO)2", "ωB97M-V": 7.45, "PBE0-D3(BJ)": 7.56, "r²SCAN-D4": 7.63, "B2GP-PLYP-D3(BJ)": 7.89, "CCSD(T)": 7.74}, {"member": "Ru(Me-amd)(CO)2", "ωB97M-V": 7.29, "PBE0-D3(BJ)": 7.21, "r²SCAN-D4": 7.15, "B2GP-PLYP-D3(BJ)": 7.53}, {"member": "Ru(Me-amd)2(CO)2", "ωB97M-V": 7.05, "PBE0-D3(BJ)": 6.88, "r²SCAN-D4": 6.69, "B2GP-PLYP-D3(BJ)": 7.25}], "agreement": {"margin": 0.05, "all methods": {"on_each_member's_sign": {"agree": 3, "disagree": 0}, "on_each_pair's_order": {"agree": 3, "disagree": 0}}, "PBE0-D3(BJ) against ωB97M-V": {"on_each_member's_sign": {"agree": 3, "disagree": 0}, "on_each_pair's_order": {"agree": 3, "disagree": 0}, "mean_difference": -0.0467, "mean_absolute_difference_as_percent_of_the_mean_size": 1.7, "mean_absolute_difference_in_changes_between_members_as_percent_of_their_mean_size": 70.0}, "r²SCAN-D4 against ωB97M-V": {"on_each_member's_sign": {"agree": 3, "disagree": 0}, "on_each_pair's_order": {"agree": 3, "disagree": 0}, "mean_difference": -0.107, "mean_absolute_difference_as_percent_of_the_mean_size": 3.1, "mean_absolute_difference_in_changes_between_members_as_percent_of_their_mean_size": 135.0}, "B2GP-PLYP-D3(BJ) against ωB97M-V": {"on_each_member's_sign": {"agree": 3, "disagree": 0}, "on_each_pair's_order": {"agree": 3, "disagree": 0}, "mean_difference": 0.293, "mean_absolute_difference_as_percent_of_the_mean_size": 4.0, "mean_absolute_difference_in_changes_between_members_as_percent_of_their_mean_size": 60.0}}}, {"quantity": "the adiabatic ionisation energy, in eV", "methods_and_checks": ["Single points in PySCF, in a triple-zeta basis with diffuse functions (quadruple zeta for CCSD(T)), on ωB97X-D3(BJ) structures, with a shared spin–orbit shift and, unless the value is vertical, zero-point energy. A member may never have been made. Each ion has the lowest form that any start reached. Other isomers weren't searched for, and may lie lower. The check that follows covers only the members that are marked as within it. On 23 measured adiabatic ionisation energies of transition metals' compounds (small oxides, carbonyls, Cp compounds and three monofluorides), ωB97M-V is off by a mean of 0.22 eV (2.9%), which passes the limit of 5% that was set beforehand, as do its trends."], "members": [{"member": "Ru(CO)2", "note": "ωB97M-V is 0.42 eV from CCSD(T) for this value, so the main value is unsure.", "ωB97M-V": 7.21, "PBE0-D3(BJ)": 7.44, "r²SCAN-D4": 7.6, "B2GP-PLYP-D3(BJ)": 7.82, "CCSD(T)": 7.63}, {"member": "Ru(Me-amd)(CO)2", "note": "The methods disagree on the spin of Ru(Me-amd)(CO)2⁺: the triplet is lower in PBE0-D3(BJ), by up to 0.02 eV. The relaxed Ru(Me-amd)(CO)2⁺ is taken as the singlet in every method.", "ωB97M-V": 7.03, "PBE0-D3(BJ)": 7.07, "r²SCAN-D4": 7.06, "B2GP-PLYP-D3(BJ)": 7.12}, {"member": "Ru(Me-amd)2(CO)2", "ωB97M-V": 6.75, "PBE0-D3(BJ)": 6.63, "r²SCAN-D4": 6.55, "B2GP-PLYP-D3(BJ)": 6.98}], "agreement": {"margin": 0.05, "all methods": {"on_each_member's_sign": {"agree": 3, "disagree": 0}, "on_each_pair's_order": {"agree": 3, "disagree": 0}}, "PBE0-D3(BJ) against ωB97M-V": {"on_each_member's_sign": {"agree": 3, "disagree": 0}, "on_each_pair's_order": {"agree": 3, "disagree": 0}, "mean_difference": 0.05, "mean_absolute_difference_as_percent_of_the_mean_size": 1.9, "mean_absolute_difference_in_changes_between_members_as_percent_of_their_mean_size": 76.1}, "r²SCAN-D4 against ωB97M-V": {"on_each_member's_sign": {"agree": 3, "disagree": 0}, "on_each_pair's_order": {"agree": 3, "disagree": 0}, "mean_difference": 0.0733, "mean_absolute_difference_as_percent_of_the_mean_size": 3.0, "mean_absolute_difference_in_changes_between_members_as_percent_of_their_mean_size": 128.3}, "B2GP-PLYP-D3(BJ) against ωB97M-V": {"on_each_member's_sign": {"agree": 3, "disagree": 0}, "on_each_pair's_order": {"agree": 3, "disagree": 0}, "mean_difference": 0.31, "mean_absolute_difference_as_percent_of_the_mean_size": 4.4, "mean_absolute_difference_in_changes_between_members_as_percent_of_their_mean_size": 113.0}}}, {"quantity": "the adiabatic electron affinity, in eV", "methods_and_checks": ["Single points in PySCF, in a triple-zeta basis with diffuse functions (quadruple zeta for CCSD(T)), on ωB97X-D3(BJ) structures, with a shared spin–orbit shift and, unless the value is vertical, zero-point energy. A member may never have been made. Each ion has the lowest form that any start reached. Other isomers weren't searched for, and may lie lower. The check that follows covers only the members that are marked as within it. On 36 measured adiabatic electron affinities of transition metals' compounds (mostly oxides and carbonyls, with only two halides), ωB97M-V is off by a mean of 0.20 eV (9.8%), which passes the limit of 12% that was set beforehand, as do its trends."], "members": [{"member": "Ru(CO)2", "ωB97M-V": 1.18, "PBE0-D3(BJ)": 1.37, "r²SCAN-D4": 1.5, "B2GP-PLYP-D3(BJ)": 1.38, "CCSD(T)": 1.32}, {"member": "Ru(Me-amd)(CO)2", "ωB97M-V": 1.51, "PBE0-D3(BJ)": 1.56, "r²SCAN-D4": 1.73, "B2GP-PLYP-D3(BJ)": 2.15}, {"member": "Ru(Me-amd)2(CO)2", "ωB97M-V": 0.22, "PBE0-D3(BJ)": 0.25, "r²SCAN-D4": 0.35, "B2GP-PLYP-D3(BJ)": 0.29}], "agreement": {"margin": 0.05, "all methods": {"on_each_member's_sign": {"agree": 3, "disagree": 0}, "on_each_pair's_order": {"agree": 3, "disagree": 0}}, "PBE0-D3(BJ) against ωB97M-V": {"on_each_member's_sign": {"agree": 3, "disagree": 0}, "on_each_pair's_order": {"agree": 3, "disagree": 0}, "mean_difference": 0.09, "mean_absolute_difference_as_percent_of_the_mean_size": 9.3, "mean_absolute_difference_in_changes_between_members_as_percent_of_their_mean_size": 12.4}, "r²SCAN-D4 against ωB97M-V": {"on_each_member's_sign": {"agree": 3, "disagree": 0}, "on_each_pair's_order": {"agree": 3, "disagree": 0}, "mean_difference": 0.223, "mean_absolute_difference_as_percent_of_the_mean_size": 23.0, "mean_absolute_difference_in_changes_between_members_as_percent_of_their_mean_size": 14.7}, "B2GP-PLYP-D3(BJ) against ωB97M-V": {"on_each_member's_sign": {"agree": 3, "disagree": 0}, "on_each_pair's_order": {"agree": 3, "disagree": 0}, "mean_difference": 0.303, "mean_absolute_difference_as_percent_of_the_mean_size": 31.3, "mean_absolute_difference_in_changes_between_members_as_percent_of_their_mean_size": 44.2}}}, {"quantity": "the peak of the total cross section for ionisation by electrons, in Å²", "methods_and_checks": ["The binary-encounter-Bethe (BEB) model, on PySCF's Hartree–Fock orbitals with its threshold moved to DFT's ionisation energy, or on G₀W₀'s levels from ωB97X-D3(BJ). Both have core potentials beyond Ne. On 1 measured peak cross section of a transition metal's compound, BEB on Hartree–Fock's levels is off by 0.30 Å² (2.0%), but that is too few to judge."], "members": [{"member": "Ru(CO)2", "BEB on Hartree–Fock's levels": 11.6, "BEB on G₀W₀'s levels": 13.5}, {"member": "Ru(Me-amd)(CO)2", "BEB on Hartree–Fock's levels": 24.2, "BEB on G₀W₀'s levels": 28.5}, {"member": "Ru(Me-amd)2(CO)2", "BEB on Hartree–Fock's levels": 38.6, "BEB on G₀W₀'s levels": 45.6}], "agreement": {"BEB on G₀W₀'s levels against BEB on Hartree–Fock's levels": {"on_each_member's_sign": {"agree": 3, "disagree": 0}, "on_each_pair's_order": {"agree": 3, "disagree": 0}, "mean_difference": 4.4, "mean_absolute_difference_as_percent_of_the_mean_size": 17.7, "mean_absolute_difference_in_changes_between_members_as_percent_of_their_mean_size": 18.9}}}, {"quantity": "the mean static electronic polarisability, in Å³", "methods_and_checks": ["ωB97M-V without its VV10 term, in PySCF, with all electrons in x2c-TZVPPall and diffuse functions. The polarisability is the electronic part alone, from the dipole in small static fields. The check that follows covers only the members that are marked as within it. On 16 measured polarisabilities (of hydrides, halides, three metallocenes and OsO4), ωB97M-V is off by a mean of 0.31 Å³ (3.6%), which passes the limit of 6% that was set beforehand, as do its trends."], "members": [{"member": "Ru(CO)2", "ωB97M-V": 10.3}, {"member": "Ru(Me-amd)(CO)2", "ωB97M-V": 19.7}, {"member": "Ru(Me-amd)2(CO)2", "ωB97M-V": 29.0}]}]}